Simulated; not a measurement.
{"material": "amorphous Al₅₁Mg₂₉Y₂₀ oxynitride with 23% N", "nominal_atomic_percent": {"Al": 23.02, "Mg": 13.09, "N": 12.62, "O": 42.24, "Y": 9.03}, "how_its_cells_were_made": "The learned potential PET-MAD-S 1.6 cooled 6 melts of about 103 atoms (starting temperature 3600 to 4000 K) at 80 to 250 K/ps, with its pressure corrected to DFT's, to 45% of their starting temperature, and then to 300 K in a few ps. VASP, in r²SCAN+rVV10 without spin, then relaxed each glass's atoms and volume at 0 K. Springs kept the hot anions from pairing. So fast a quench leaves more disorder than a real glass has, and the composition may really crystallise or unmix.", "cells": 6, "density": {"method": "The volume that VASP's r²SCAN+rVV10 gave after the learned potential's quench.", "known_error": "It was 4% from the measured density (root mean square) in 45 oxide glasses and dense films.", "g_per_cm3": 3.52}, "thermal_conductivity": {"method": "Calculated by the harmonic theory of Allen and Feldman, in r²SCAN+rVV10 without spin, by our plane-wave PAW DFT code. That relaxed each cell's atoms again at its volume, to 0.003 eV/Å, and found its force constants by perturbation theory, at 500 eV and Γ. They were interpolated to 4×4×4 wavevectors, with the long-ranged forces of the Born charges. A mode's diffusivity sums its couplings to the others by the heat flux, and we gave that sum's delta function a Gaussian's standard deviation of 1.3 meV, which is four spacings of the lower half of the modes. The modes have Bose–Einstein statistics, and the structure is frozen at every temperature. Anharmonicity, the long free paths of sound waves, any electrons' heat and a film's interfaces are left out.", "known_error": "It usually reads low, and it failed its check on films. For about 55 bulk oxide glasses at room temperature, it gave a median 0.8 of the measured value, and 0.65 to 1.1 for eight in ten. About a quarter of those were measured as diffusivities, which we multiplied by our own heat capacities. For 19 oxide and nitride films the median was 0.8 too, but that range was 0.5 to 1.6, and it predicted the changes between one laboratory's films no better than assuming none. In–Zn and In–Ga–Zn oxides read 0.45 to 0.75, and no oxide of Hf or Zr could be checked. Other temperatures are nearly unchecked, and the cold values can be much lower still, as Si₃N₄'s was at 100 K.", "numerical_tests": "In tests on three to fourteen oxide cells each, other k-points, a higher cutoff or HSE06 moved the value at 300 K by under 2%. Twice the atoms moved Al₂O₃'s by 2%, and SiO₂'s by −1 ± 8%. VASP's force constants, with our own sum, agreed within 3% in two cells.", "at_300_k_w_per_m_k": 1.12, "its_standard_error_over_the_cells": 0.02, "by_cell_at_300_k_w_per_m_k": {"1": 1.09, "2": 1.18, "3": 1.12, "4": 1.11, "5": 1.17, "6": 1.07}, "thermal_diffusivity_at_300_k_mm2_per_s": 0.477, "by_temperature_w_per_m_k": {"100 K": 0.48, "150 K": 0.726, "200 K": 0.904, "250 K": 1.03, "300 K": 1.12, "400 K": 1.24, "500 K": 1.3, "600 K": 1.34}}, "minimum_thermal_conductivity": {"method": "Cahill and Pohl's formula, for comparison, with the speeds of sound from Voigt's averages of VASP's r²SCAN+rVV10 elastic constants. For those a learned potential proposed how the ions follow a strain.", "known_error": "For about 75 oxides and nitrides, the value at 300 K was a median 1.0 times the measured one, and 0.7 to 1.6 for eight in ten. Such cells' Young's moduli average about a fifth under the measured ones, so the speeds are probably a tenth low.", "longitudinal_and_transverse_speeds_km_per_s": [7.11, 3.84], "at_300_k_w_per_m_k": 1.2, "at_high_temperature_w_per_m_k": 1.5}, "thermodynamics": {"method": "Our harmonic sums over the same r²SCAN+rVV10 modes of our DFT code, at constant volume.", "known_error": "They weren't checked against measurements. They leave out anharmonicity, expansion, the glass transition and the configurational entropy.", "heat_capacity_j_per_g_k": {"100 K": 0.221, "150 K": 0.37, "200 K": 0.495, "250 K": 0.593, "300 K": 0.668, "400 K": 0.768, "500 K": 0.827, "600 K": 0.863}, "vibrational_entropy_at_300_k_j_per_k_and_mole_of_atoms": 15.7, "zero_point_energy_mev_per_atom": 80.4}, "vibrations": {"method": "Our sums over the same harmonic r²SCAN+rVV10 modes and Allen–Feldman diffusivities of our DFT code, with the cells pooled. A participation ratio is 1 where all atoms share a mode's energy equally.", "known_error": "They weren't checked against measurements. In four cells of various glasses, VASP's wavenumbers agreed within about 5 cm⁻¹ (root mean square). So small a cell describes the lowest band poorly, and overstates a localised mode's participation ratio.", "columns": ["per cent of the modes", "their mean diffusivity in mm²/s", "per cent of the conductivity at 300 K", "their mean participation ratio at Γ", "per cent of the infrared intensity at Γ, by the Born charges of every cell"], "by_wavenumber_per_cm": {"0 to 50": [0.6, 1.824, 3.2, 0.12, 0.1], "50 to 100": [3.6, 0.813, 8.6, 0.21, 0.6], "100 to 150": [6.3, 0.615, 11.3, 0.27, 1.5], "150 to 200": [7.4, 0.557, 11.8, 0.38, 2.3], "200 to 250": [7.8, 0.549, 11.7, 0.45, 3.2], "250 to 300": [8.0, 0.55, 11.5, 0.48, 4.4], "300 to 350": [7.8, 0.525, 10.1, 0.48, 4.7], "350 to 400": [7.7, 0.465, 8.3, 0.46, 6.2], "400 to 450": [7.3, 0.407, 6.4, 0.41, 7.1], "450 to 500": [6.6, 0.367, 4.9, 0.39, 9.1], "500 to 550": [6.0, 0.301, 3.3, 0.36, 7.7], "550 to 600": [5.3, 0.259, 2.3, 0.31, 8.4], "600 to 650": [4.9, 0.241, 1.8, 0.29, 8.8], "650 to 700": [5.0, 0.222, 1.5, 0.24, 9.5], "700 to 750": [4.6, 0.234, 1.3, 0.22, 9.4], "750 to 800": [4.0, 0.216, 0.9, 0.18, 7.3], "800 to 850": [3.4, 0.221, 0.7, 0.16, 5.0], "850 to 900": [2.5, 0.197, 0.4, 0.1, 3.2], "900 to 950": [1.0, 0.147, 0.1, 0.05, 1.2], "950 to 1000": [0.2, 0.043, 0.0, 0.02, 0.3]}}, "dielectric_response": {"method": "Perturbation theory in r²SCAN+rVV10 by our DFT code, on a shifted 2×2×2 mesh, with the ions' part from the harmonic modes at Γ. One soft mode can dominate that part in a cell, so these are medians over every cell.", "known_error": "These weren't themselves checked against measurements. In 356 oxide cells both constants were a median 2% above those of a method in VASP, whose static constant erred by about 25% against measured oxides. That one was 1.6 to 1.8 times too high for five of nine films with much La or Zr, and only 0.4 to 0.6 of the four highest measured constants, those of Nb₂O₅, SrTa₂O₆, LaLuO₃ and a bismuth borate.", "electronic_dielectric_constant": 3.43, "static_dielectric_constant": 10.9, "mean_born_charges_e": {"Al": 2.52, "Mg": 2.0, "N": -2.33, "O": -2.06, "Y": 3.53}}, "notes_on_the_results": {"remarks": ["1 of the 6 melts showed Bragg peaks at first, and ended amorphous only when cooled again, faster."]}, "run_times": ["r²SCAN+rVV10 relaxation, perturbation theory with a field and Allen–Feldman sums in our DFT code, 6 runs (102 to 104 atoms): 373 to 571 s each on 16 vCPUs (AMD EPYC)."]}